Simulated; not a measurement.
{"formula": "ZnCoF6", "space_group": "R-3", "property": "effective masses", "method": {"name": "r²SCAN+U without spin–orbit coupling or phonons, as the bare bands' conductivity masses, averaged over each edge's carriers at 300 K", "program": "The DFT code and BoltzTraP2 26.3.1"}, "notes": ["A carrier's mass is the harmonic mean over directions.", "The distance to the next band is the least at one k-point, among the states within 0.1 eV of the edge.", "The moments are held in their order, which a real crystal may have lost at 300 K. Another order, even of nearly the same energy, can halve or double a heavy mass.", "Values are capped at 50 mₑ. A heavier mass is only rough, and the interpolation's noise can make it far too light.", "These masses can depend strongly on the U, and with the same U two codes differed by a quarter in one of our tests. Real carriers in such a crystal may hop as small polarons, which are left out.", "The remaining notes are on the crystal's structure and ground state.", "In our tests on five chlorides and bromides, the gap in r²SCAN with a U was up to 1.5 eV too narrow. We have tested no fluoride, whose gap may be several eV too narrow.", "r²SCAN+U can choose the wrong magnetic order, or give one to a crystal that really has none."], "caution": "Some of these results are doubtful; see the notes after them.", "structure": {"cell": {"a": 4.887, "c": 13.047}, "sites": [["Zn", "3a", 0, 0, 0], ["Co", "3b", 0, 0, 0.5], ["F", "18f", 0.0201, 0.3097, 0.5787]], "relaxed_in": "r²SCAN+U (U = 2.3 eV on Co)", "starting_structure": "a calculated one from the Materials Project"}, "values": {"electron_mass_mₑ": 30, "electron_masses_by_direction_mₑ": {"in the ab plane": 22, "along c": "over 50"}, "electron_density_of_states_mass_mₑ": 15, "effective_density_of_conduction_states_at_300_K_per_cm3": 1.4e+21, "distance_to_the_next_conduction_band_of_its_spin_eV": 0.2, "hole_mass_mₑ": 14, "hole_masses_by_direction_mₑ": {"in the ab plane": 11, "along c": 33}, "hole_density_of_states_mass_mₑ": 21, "effective_density_of_valence_states_at_300_K_per_cm3": 2.4e+21, "distance_to_the_next_valence_band_of_its_spin_eV": 0.0}, "ground_state": {"method": "r²SCAN+U", "program": "dft", "energy_above_hull_meV_per_atom": 0, "magnetic_order": "antiferromagnetic"}, "notes_on_the_results": {"notes": ["Electrons: 21.9 mₑ in the ab plane and 99 along c, with a harmonic mean of 29.6. Their density-of-states mass, with all bands and valleys, is 14.6 mₑ. At the edge's own wavevector, the next band of its spin lies 0.52 eV higher. Among the states within 0.1 eV of the edge, that vertical distance falls to about 0.20 eV.", "The gap of these bands, 2.02 eV, is well under HSE06's, 3.59, but HSE06 can overstate the gaps of such compounds, so either may be the nearer.", "The magnetic cell is twice as large as the crystal's primitive cell. That folds the bands, so the next band can be the same one, brought from another wavevector."], "on_the_method": {"known_error": "We have no test on magnets or on bands as narrow as its electrons' and holes', whose masses depend strongly on the functional and the U, and whose real carriers often hop as small polarons."}}, "run_times": {"this_property": ["r²SCAN+U single point with band energies, 4 runs (16 atoms, 256 k-points, spin-polarised): from 10 s (bands at 58 k-points) to 59 s (bands at 320 k-points) on 16 vCPUs, summing to 2.0 min.", "BoltzTraP2, band interpolation and Boltzmann transport (16 atoms, 18 bands, 271 irreducible k-points): 12 s on 4 vCPUs (Intel Xeon).", "Together these used 32 vCPU-minutes."]}}